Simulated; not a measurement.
{"formula": "BeGeAs2", "space_group": "I-42d", "property": "Seebeck coefficient against doping and temperature", "of": {"carriers": "holes"}, "method": {"name": "Boltzmann equation at a constant relaxation time, on HSE06's bands with spin–orbit coupling, as our own script fitted them to its levels and r²SCAN's", "program": "The DFT code and BoltzTraP2 26.3.1", "known_error": "In our tests on 16 doped crystals with gaps under 1 eV in r²SCAN, it missed 66 measured coefficients by 20 μV/K in the median, and nine in ten by under 70."}, "notes": ["BoltzTraP2 interpolated the bands from 296 k-points that symmetry leaves distinct, and misses further points near the edges by about 1 meV.", "Each mass is that of one parabolic band with as many holes and the same conductivity or Seebeck coefficient.", "The values without an axis are for grains of all orientations side by side.", "While one sign of carrier conducts, the coefficient depends on how the relaxation time changes with energy, and not on its length. The second set of values has scattering in proportion to the density of states, which in doped crystals missed measurements by more, nearly always falling short, and sometimes had the wrong sign.", "Doping only moves the Fermi level in the static crystal's bands, which is crude at 10²¹ per cm³. Phonon drag and polarons are left out, and whether the crystal can be so doped or so heated isn't calculated."], "caution": "Some of these results are doubtful; see the notes after them.", "structure": {"cell": {"a": 5.4, "c": 10.849}, "sites": [["Be", "4a", 0, 0, 0], ["Ge", "4b", 0, 0, 0.5], ["As", "8d", 0.2217, 0.25, 0.125]], "relaxed_in": "r²SCAN", "starting_structure": "a calculated one from the Materials Project"}, "values": {"net_doping_per_cm3": [1e+18, 1e+19, 1e+20, 1e+21], "seebeck_coefficient_microvolt_per_K": {"300 K": [423, 237, 93, 33], "600 K": [536, 342, 169, 64], "900 K": [605, 410, 226, 92]}, "seebeck_coefficient_with_scattering_by_density_of_states_microvolt_per_K": {"300 K": [318, 157, 47, 15], "600 K": [446, 256, 100, 30], "900 K": [515, 322, 148, 46]}, "seebeck_coefficient_by_axis_microvolt_per_K": {"a": {"300 K": [422, 236, 93, 32], "600 K": [536, 341, 168, 63], "900 K": [604, 410, 226, 92]}, "c": {"300 K": [426, 238, 92, 34], "600 K": [537, 342, 169, 65], "900 K": [607, 411, 227, 94]}}, "conductivity_over_relaxation_time_1e18_per_ohm_m_s": {"300 K": [0.078, 0.77, 7.3, 64], "600 K": [0.074, 0.73, 7.1, 64], "900 K": [0.071, 0.7, 6.9, 63]}, "conductivity_over_relaxation_time_by_axis_1e18_per_ohm_m_s": {"a": {"300 K": [0.08, 0.79, 7.5, 65], "600 K": [0.076, 0.75, 7.2, 65], "900 K": [0.072, 0.72, 7.0, 64]}, "c": {"300 K": [0.074, 0.73, 7.0, 63], "600 K": [0.07, 0.7, 6.8, 62], "900 K": [0.067, 0.67, 6.6, 61]}}, "undoped_seebeck_coefficient_microvolt_per_K": {"600 K": 65, "900 K": 63}, "undoped_seebeck_coefficient_with_scattering_by_density_of_states_microvolt_per_K": {"600 K": 75, "900 K": 66}, "undoped_seebeck_coefficient_by_axis_microvolt_per_K": {"a": {"600 K": -34, "900 K": -3}, "c": {"600 K": 345, "900 K": 242}}, "undoped_conductivity_over_relaxation_time_1e18_per_ohm_m_s": {"600 K": 4.2e-05, "900 K": 0.0041}, "undoped_conductivity_over_relaxation_time_by_axis_1e18_per_ohm_m_s": {"a": {"600 K": 4.7e-05, "900 K": 0.0045}, "c": {"600 K": 3.3e-05, "900 K": 0.0033}}, "undoped_carriers_of_each_sign_per_cm3": {"600 K": 300000000000000.0, "900 K": 3.1e+16}, "fermi_level_below_the_valence_band_top_eV": {"300 K": [-0.05, 0.02, 0.13, 0.43], "600 K": [-0.17, -0.05, 0.11, 0.42], "900 K": [-0.32, -0.14, 0.07, 0.41]}, "conductivity_mass_in_electron_masses": {"300 K": [0.36, 0.36, 0.39, 0.44], "600 K": [0.38, 0.38, 0.4, 0.44], "900 K": [0.4, 0.4, 0.41, 0.45]}, "seebeck_mass_in_electron_masses": {"300 K": [0.58, 0.61, 0.71, 1.1], "600 K": [0.7, 0.71, 0.78, 1.1], "900 K": [0.8, 0.81, 0.86, 1.1]}, "highest_power_factor_over_relaxation_time_1e10_W_per_m_K2_s": {"300 K": 7.2, "600 K": 26, "900 K": 54}, "doping_at_that_power_factor_per_cm3": {"300 K": 7e+20, "600 K": 7e+20, "900 K": 9e+20}, "seebeck_coefficient_at_that_power_factor_microvolt_per_K": {"300 K": 39, "600 K": 74, "900 K": 96}, "with_a_coefficient_of_at_least_100_microvolt_per_K": {"highest_power_factor_over_relaxation_time_1e10_W_per_m_K2_s": {"300 K": 6.2, "600 K": 25, "900 K": 54}, "doping_at_that_power_factor_per_cm3": {"300 K": 8e+19, "600 K": 4e+20, "900 K": 8e+20}, "seebeck_coefficient_at_that_power_factor_microvolt_per_K": {"300 K": 101, "600 K": 101, "900 K": 101}}, "gap_of_these_bands_eV": 1.19}, "ground_state": {"method": "r²SCAN", "program": "dft", "energy_above_hull_meV_per_atom": 0, "magnetic_order": "none"}, "notes_on_the_results": {"notes": ["The bands are r²SCAN's, corrected by a fit to HSE06's own levels at 44 k-points. Near the edges the fit misses a point that is left out of it by about 4 meV, on average.", "The bands have a gap of 1.19 eV, against a gap of 0.82 eV in r²SCAN with spin–orbit coupling.", "Within 0.3 eV of their top, the valence bands have maxima at Γ (one valley) and at Γ (one valley, 0.03 eV lower).", "The undoped values hang on the gap, and the coefficient above all on the assumption that electrons and holes have the same relaxation time. At 600 and 900 K they hold only for a perfect crystal, since a real one's defects can outnumber so few carriers. At 600 K the coefficient can be tens of μV/K off, since the sums count no state over 18 kT from the Fermi level. At 300 K the gap is too wide for the sums to give them.", "The highest power factor is sought among the dopings of 10¹⁷ to 10²¹ per cm³ that give the coefficient the carriers' own sign, and leave the Fermi level within 0.5 eV of the gap. At 300, 600 and 900 K its coefficient is under 100 μV/K in size, so the carriers' own conduction of heat would leave a poor thermoelectric.", "The remaining notes are on the crystal's structure and ground state.", "At its size, the gap in r²SCAN is typically 20 to 40% too narrow, by our tests, and can be under half the real one."]}, "run_times": {"this_property": ["r²SCAN+SOC single point with band energies, 5 runs (8 atoms, 147 k-points): from 12 s (bands at 26 k-points) to 33 s (bands at 123 k-points) on 16 vCPUs (AMD EPYC), summing to 1.7 min.", "r²SCAN+SOC single point with band energies, 2 runs (8 atoms, 147 k-points): 23 s (bands at 4 k-points) and 27 s (bands at 6 k-points) on 4 vCPUs (AMD EPYC).", "Gaussian-process model of a hybrid's correction to the bands, 3 runs: 1 s each on 4 vCPUs (AMD EPYC), summing to 3 s.", "HSE06+SOC single point with band energies, 2 runs (8 atoms, 3×3×3 k-mesh, light settings): 2.1 min (bands at 17 k-points) and 3.5 min (bands at 21 k-points) on 16 vCPUs (AMD EPYC).", "BoltzTraP2, band interpolation and Boltzmann transport (8 atoms, 16 bands, 296 irreducible k-points): 11 s on 4 vCPUs (AMD EPYC).", "BoltzTraP2, band interpolation and search for valleys (8 atoms, 16 bands, 296 irreducible k-points): 13 s on 4 vCPUs (AMD EPYC).", "Together these used 2.0 vCPU-hours."]}}